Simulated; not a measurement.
{"formula": "Li4Si2H", "space_group": "Cmmm", "property": "optical response and colour of a metal", "method": {"name": "r²SCAN", "program": "dft", "known_error": "In our tests on 21 metals, its reflectance near 633 nm missed the measured one by 4 percentage points in the median, but by 19 to 28 in copper, TiN and AuAl₂, and in an earlier test by 38 in VN."}, "notes": ["The spectrum is that of independent particles, without local fields or spin–orbit coupling. The free electrons' damping isn't calculated, but taken as 0.1 eV. The transitions between bands are smeared by 0.1 eV, and their lifetimes, which would smooth peaks and dips, are left out.", "A reflectance is a flat surface's at normal incidence, and the colour is that of its mirror reflection in daylight. They and ε are means over polarisations. The film is free-standing and has that mean ε, and the sunlight is AM1.5G. The sphere is far smaller than the wavelength, and a value for a range is a mean over photon energy. The dip is the lowest clear local minimum from 390 to 750 nm, and its place is only rough.", "The lowest plasmon is taken as the first energy at which ε₁ rises through zero with an ε₂ under 2, or under 5 if that zero is sharp. The strongest peak of energy loss can lie far higher."], "structure": {"cell": {"a": 3.746, "b": 11.752, "c": 4.124}, "sites": [["Li", "2a", 0, 0, 0], ["Li", "2c", 0.5, 0, 0.5], ["Li", "4i", 0, 0.3317, 0], ["Si", "4j", 0, 0.1865, 0.5], ["H", "2b", 0.5, 0, 0]], "relaxed_in": "r²SCAN", "starting_structure": "a calculated one from the Open Quantum Materials Database"}, "values": {"unscreened_plasma_energy_of_free_electrons_eV": 3.79, "least_unscreened_plasma_energy_over_polarisations_eV": 1.91, "polarisation_of_plasmon_and_onset": "along c", "lowest_plasmon_eV": 1.7, "interband_onset_eV": 0.64, "width_of_clear_window_above_plasmon_eV": 0.0, "reflectance_percent": {"450 nm": 33, "550 nm": 32, "633 nm": 28, "650 nm": 27}, "permittivity_at_633_nm": {"ε1": 9.5, "ε2": 3.7}, "dip_in_reflectance": {"wavelength_nm": 700, "reflectance_percent": 24}, "interband_ε2": {"0.5 eV": 1.9, "0.75 eV": 2.1, "1 eV": 2.2, "1.25 eV": 1.8, "1.5 eV": 1.8, "2 eV": 3.9, "3 eV": 9.5, "5 eV": 11}, "colour_CIELAB": {"L*": 63, "a*": -2, "b*": -2, "C*": 3}, "sunlight_absorbed_by_an_opaque_piece_percent": 60, "daylight_through_a_10_nm_film_percent": 51, "width_of_hyperbolic_range_eV": 0.99, "absorption_of_a_small_sphere_in_water_um2_per_um3": {"400 to 700 nm": 8.4, "700 to 1350 nm": 13}, "mean_interband_ε2_from_800_to_2500_nm": 2.0}, "ground_state": {"method": "r²SCAN", "program": "dft", "energy_above_hull_meV_per_atom": 0, "magnetic_order": "none"}, "notes_on_the_results": {"notes": ["The free electrons' plasma energy is 3.79 eV (3.7 along a, 1.9 along b and 5.1 along c). The plasmon is given for light polarised along c, where the crystal conducts best. With the transitions between bands, the lowest plasmon lies at 1.70 eV, where that polarisation's ε₁ rises through zero and ε₂, with the free electrons' part, is 1.6. By axis, the lowest plasmons are: 1.08 eV along a, none under 8 eV (a zero at 0.49 eV is too damped) along b and 1.70 eV along c.", "Up to 8 eV, the mean ε₂ of the transitions between bands has a local peak of 18 at 3.4 eV. For light polarised along c, the ε₂ of the transitions between bands first reaches 1 at 0.64 eV. It is over 1 at the plasmon, so no clear window, in which it would stay under 1, opens there.", "At 633 nm, by axis, ε is 16 + 3.1i along a, 9.7 + 4.7i along b and 3.4 + 3.5i along c. Depending on the polarisation, it reflects 36% along a, 30% along b and 18% along c, a contrast of 18 points.", "Between 0.5 and 5 eV, a small sphere of it in water absorbs with its most prominent peak at 1.49 eV, where its cross-section for each volume is 36 μm² per μm³ and ε is −3.4 + 1.5i for the polarisation that absorbs most. The sphere's plasmon needs ε₁ near −3.5 and a small ε₂.", "From 0.61 eV to 1.60 eV the crystal is hyperbolic: ε₁ is negative for one polarisation and positive for another, and in both larger in size than ε₂. The loss matters least at 1.26 eV, where ε is 4.3 + 0.92i along a, 8.8 + 4.7i along b and −8.6 + 1.9i along c. Its lower end is set by the positive ε₁, and just beyond it ε is 4.7 + 4.7i along b. Its upper end is set by the negative ε₁, and just beyond it ε is −1.4 + 1.5i along c."]}, "run_times": {"this_property": ["r²SCAN single point with independent-particle optics (7 atoms, 672 k-points, 30 empty bands): 6.3 min on 4 vCPUs (AMD EPYC)."]}}